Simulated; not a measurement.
{"formula": "SrCo2Si2", "space_group": "I4/mmm", "property": "dilute substitutional solute", "of": {"solute": "Nb"}, "method": {"name": "r²SCAN supercell, relaxed in a fixed cell and corrected for its strain", "program": "dft", "known_error": "In pure non-magnetic metals, plain r²SCAN missed 22 measured heats of solution by 0.13 eV on average and up to 0.5, 32 changes of volume by 0.6 Å³ and up to 3.8, with transition metals' the worst, and 18 bindings with a vacancy by 0.07 eV and up to 0.2, and all three heats at saturation were 0.3 to 0.7 eV too high; no compound was checked."}, "notes": ["One atom of Nb took the place of one of Co or Sr or Si in a supercell of 60 atoms that repeats every 10.8 Å, and the atoms were relaxed in the fixed cell. Each of three unlike sites was calculated."], "structure": {"cell": {"a": 3.906, "c": 10.832}, "sites": [["Sr", "2a", 0, 0, 0], ["Co", "4d", 0, 0.5, 0.25], ["Si", "4e", 0, 0, 0.3516]], "relaxed_in": "r²SCAN", "starting_structure": "a calculated one from the Materials Project"}, "values": {"replaces": "Co", "heat_of_solution_from_its_element_eV": 1.11, "chemical_potential_of_the_replaced_atom_for_that_heat_from_its_element_eV": -0.22, "heat_of_solution_at_saturation_eV": 2.22, "change_of_volume_Å3_per_solute_atom": 8.4}, "ground_state": {"method": "r²SCAN", "program": "dft", "energy_above_hull_meV_per_atom": 0, "magnetic_order": "none"}, "notes_on_the_results": {"notes": ["Its heat of solution on Co is 1.11 eV, counted from bcc Nb (space group Im-3m). That is for the growth of the host that favours the solute most, with a chemical potential, counted from the element at 0 K, of −0.22 eV for Co, in equilibrium with solid CoSi from the Materials Project and solid SrSi from the Materials Project. The heat would be 1.14 eV on Sr and 2.07 eV on Si, in the growth that favours each. So those differences needn't be site preferences. The Nb prefers the site of Co to that of Sr by 0.03 eV where the host is grown poorest in Co, the site of Sr to that of Co by 0.19 eV where it is poorest in Sr, and the site of Sr to that of Co by 0.09 eV where it is poorest in Si. At saturation the heat on Co is 2.22 eV, with chemical potentials, counted from the elements at 0 K, of −1.06 eV for Nb and −0.17 eV for Co, in equilibrium with solid SrSi from the Materials Project and solid NbCoSi from the Materials Project. The higher the heat at saturation, the less dissolves.", "With the Nb on Co, relaxing moves the nearest atoms: 4 Si by 0.25 Å outwards. The Nb stays on the site, and as nearest neighbours has 4 Si at 2.49 Å and 4 Co at 2.69 Å. By the cell's stress and the host's bulk modulus, each atom of Nb would swell the crystal by 8.4 Å³, or 51% of a mean atom's volume. For the fixed cell's strain, 0.02 eV has been taken off its energy there. The Nb has next to no moment.", "On Sr the Nb would change the volume by −21.5 Å³, and has 10 Si at 2.95 to 3.65 Å and 8 Co at 3.16 Å. On Si it would change the volume by +6.1 Å³, and has 4 Co at 2.33 Å.", "No site between the atoms was calculated. Each cell was relaxed again after the Nb had been pushed 0.3 Å off its place, so that no symmetry could hold it. That gained no more than 0.02 eV. A lower form may still have been missed. Zero-point motion and the entropy of vibrations are left out."]}, "run_times": {"this_property": ["Choice of a supercell: 2 s on 16 vCPUs (AMD EPYC).", "r²SCAN single point, 3 runs (5 atoms, 1,728 k-points): 6 to 13 s each on 4 vCPUs (AMD EPYC), summing to 29 s.", "r²SCAN single point, 6 runs (60 atoms): from 34 s (16 k-points, spin-polarised) to 2.0 min (144 k-points) on 16 vCPUs (AMD EPYC), summing to 8.0 min.", "r²SCAN relaxation in a fixed cell, 9 runs (60 atoms, 16 k-points): from 24 s to 68 s (both of those: 5 steps) on 16 vCPUs (AMD EPYC), summing to 6.5 min.", "Together these used 3.9 vCPU-hours.", "Its runs, timed or not, include those on the perfect crystal, but not any shared ones behind its elements' energies and its competing phases."]}}